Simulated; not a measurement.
{"formula": "MnSi", "space_group": "P2_13", "property": "the gap and the moments in HISS, a hybrid with two range separations", "method": {"name": "a middle-range hybrid, starting from the crystal as relaxed in r²SCAN", "program": "dft", "run_in": "HISS", "in_general": "HISS has exact exchange only at middle range (Lucero et al., 2012). Spin–orbit coupling and zero-point motion are left out. Allowing for those, in our tests it usually beat HSE06 in main-group semiconductors above 1.5 eV (tetrahedral ones mostly within 0.3), copper and silver halides, and wide-gap ionic crystals, though there it stays too narrow. Narrower gaps were too wide, and transition-metal oxides' by up to 3 eV. The DFT code gives the levels and the moments, and our own scripts find the band edges among them.", "caveats": ["The authors of HISS fitted its three parameters partly to the band gaps of a small set of solids, and this crystal may have been among them."]}, "notes": ["The DFT code calculated the crystal as relaxed in r²SCAN, with no atom moved and in its magnetic order, in HISS, which has exact exchange only at middle range, on PBE: at most 36%, where two electrons are 0.8 Å apart, and none where they meet or are far apart."], "values": {"band_gap_by_HISS_in_eV": 0, "excess_of_the_least_direct_gap_over_the_band_gap_by_HISS_in_eV": null}, "structure": {"cell": {"a": 4.556}, "sites": [["Mn", "4a", 0.1109, 0.1109, 0.1109], ["Si", "4a", 0.4047, 0.4047, 0.4047]], "relaxed_in": "r²SCAN", "starting_structure": "a measured one from the Crystallography Open Database"}, "notes_on_the_results": {"notes": ["Band gap (HISS): none. Neither spin has a gap at the Fermi level in HISS. That is from a start with a U on the d or f orbitals (but none in the result), which ends 317 meV per atom below the usual start, with no atom moved.", "Band gap (r²SCAN): none, so it is a metal. Its electrons could fill whole bands, but these overlap the next by at least 1.54 eV. The density of states at the Fermi level, averaged over about 0.1 eV, is 0.25 per eV per atom. Its spin polarisation is 67%, in favour of the minority spin.", "Moments in HISS: Mn 2.97 (2.19 before), Si 0.24 (0.13 before) μB, with a net moment of 2.57 μB per formula unit. This run's coarser k-mesh can itself move a metal's moments by about 0.05 μB."]}, "run_times": {"this_calculation": ["HISS single point with band energies, 2 runs (8 atoms, 250 k-points, bands at 5 k-points, spin-polarised): 1.8 to 3.7 min each on 16 vCPUs.", "HISS single point (8 atoms, 250 k-points, spin-polarised): 32 s on 16 vCPUs (AMD EPYC).", "Together these used 96 vCPU-minutes."]}}